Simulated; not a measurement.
{"formula": "NaHSO4·H2O", "space_group": "Cc", "property": "Bader charges", "method": {"name": "r²SCAN, with Bader's analysis of the density", "program": "our DFT code", "known_error": "In our tests on over 100 crystals, our DFT code's and VASP's mean charges of an element differed by 0.01 e in the median, and by about 0.3 e at most, in perchlorates, where our DFT code's match a calculation with all the electrons."}, "notes": ["Sites are numbered by element in the order of the structure's list, and are given only where an element's atoms differ by 0.05 e or more.", "A Bader charge is not an oxidation state: in a salt it's usually smaller, and in an alloy it also counts how the atoms share the space.", "Our own script averages the atoms' charges, and gives any maximum of the density on a bond between two like atoms of a non-metal or metalloid to those atoms.", "The remaining notes are on the crystal's structure and ground state.", "The gap in r²SCAN is typically 20 to 30% too narrow, by our tests."], "structure": {"cell": {"a": 7.78, "b": 7.724, "c": 7.972, "beta": 117.27}, "sites": [["Na", "4a", 0, 0.0269, 0], ["H", "4a", 0.0531, 0.2599, 0.2955], ["H", "4a", 0.342, 0.3016, 0.7125], ["H", "4a", 0.3827, 0.0402, 0.4963], ["S", "4a", 0.0174, 0.3818, 0.7487], ["O", "4a", 0.0895, 0.2417, 0.6767], ["O", "4a", 0.1592, 0.4815, 0.3383], ["O", "4a", 0.3399, 0.0321, 0.0749], ["O", "4a", 0.4291, 0.1797, 0.3651], ["O", "4a", 0.4729, 0.3433, 0.7513]], "relaxed_in": "r²SCAN", "starting_structure": "a measured one from the Crystallography Open Database"}, "values": {"mean_charges_e": {"Na": 0.91, "H": 0.64, "S": 4.05, "O": -1.37}, "charges_of_unlike_sites_e": {"O1": -1.42, "O2": -1.43, "O3": -1.33, "O4": -1.42, "O5": -1.26}, "mean_basin_volumes_Å3": {"Na": 8.6, "H": 1.8, "S": 3.7, "O": 17.6}}, "ground_state": {"method": "r²SCAN", "program": "our DFT code", "energy_above_hull_meV_per_atom": 0, "magnetic_order": "none"}, "run_times": {"this_property": ["Our DFT code, r²SCAN single point with Bader charges (20 atoms, 175 k-points): 11 s on 16 vCPUs (AMD EPYC)."]}}